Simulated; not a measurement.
{"material": "amorphous Zr₅₀Mo₂₈Ni₁₂B₁₀", "family": "amorphous metals", "design": {"base": "Zr", "second": "B", "second_percent": 10, "third": "Ni", "third_percent": 12, "fourth": "Mo", "fourth_percent": 28}, "nominal_atomic_percent": {"B": 10.0, "Mo": 28.0, "Ni": 12.0, "Zr": 50.0}, "method": "One cell of this glass, which learned potentials quenched from the melt and DFT then relaxed. One cell's values scatter about the glass's. So fast a quench leaves more disorder than a real glass has, and the composition may really crystallise or unmix. VASP then calculated the cells in r²SCAN at one k-point, without spin. A cell counts as relaxed if no force is over 0.15 eV/Å. For the moduli, our DFT code relaxed the atoms of this cell further, to a tolerance of 0.01 eV/Å, in r²SCAN at one k-point, at VASP's volume and with spin treated as in VASP. No atom moved by more than 0.06 Å. Our DFT code then relaxed the atoms again under each of six strains, at ±1%. A cell gives no moduli if an atom then moves by over 0.15 Å. One k-point is coarse for a metal, so a finer mesh could move the moduli either way. The moduli are Voigt's averages, an upper bound. Neighbours are counted within the mean of their solid-angle shells (but within 0.4 Å of the sum of their covalent radii for a pair of B or P with B, Si, P or Ge), and their means are over the atoms. The mean bond length averages each kind of bond's median. The formation energy is from the elements' crystals and molecules, whose runs had their own cutoff and k-meshes, with no correction.", "check_against_measurements": {"summary": "Against measurements on amorphous metals, this method's mean error, and its root-mean-square error in a change, were: density 3% high and 9% (31 cases); Young's modulus 9% low and 17% (58 cases, and 2 with no value). Over amorphous materials of all sorts, they were 1% high and 2% for 50 bond lengths, and 1% high and 13% for 53 coordination numbers. No formation energy or thermal conductivity was compared. Magnetisations were compared almost only for alloys rich in Fe, Co and Ni. The spins start parallel, so a dilute alloy can keep a moment here and really be no ferromagnet, as Co₄₅Y₅₅ did, with 0.12 T. Moduli for which DFT relaxed the atoms under strain, as here, weren't compared with measurements. In those that were, a learned potential proposed how the atoms shift, which relaxes them less fully, and so gives stiffer values. So this record's method is probably further below measured moduli, on average, than that comparison shows.", "properties": {"density": {"bar": "missed, with an error in a change of 9%, against a bar of 5.5% and 80% for predicting no change", "least_change_taken_as_resolved": "10%"}, "Young's modulus": {"bar": "unchecked", "least_change_taken_as_resolved": "22%"}}}, "atoms_in_the_cell": {"B": 10, "Mo": 28, "Ni": 12, "Zr": 50}, "density_g_per_cm3": 7.518, "youngs_modulus_gpa": 88.456, "mean_coordination": 12.08, "mean_bond_length_angstrom": 2.944, "formation_energy_ev_per_atom": -0.039, "bulk_modulus_gpa": 132.049, "shear_modulus_gpa": 31.857, "failures": [], "structure_from_the_learned_potential": {"cubic_cell_side_angstrom": 12.136, "positions_angstrom": {"B": [[0.378, 11.937, 5.784], [0.124, 10.616, 7.041], [10.271, 7.044, 11.722], [0.515, 6.007, 7.174], [9.731, 1.981, 5.743], [10.053, 8.571, 3.937], [3.558, 2.929, 6.124], [6.777, 0.418, 4.098], [0.555, 4.352, 4.326], [11.349, 1.143, 8.564]], "Mo": [[6.441, 4.569, 4.338], [3.259, 7.363, 1.492], [8.848, 1.967, 11.224], [6.517, 8.833, 4.897], [10.674, 3.392, 4.062], [8.001, 0.8, 6.431], [2.045, 5.902, 3.373], [3.902, 3.69, 4.051], [10.562, 0.056, 6.96], [0.793, 3.674, 0.112], [6.219, 11.815, 8.607], [2.35, 1.238, 5.439], [8.083, 7.205, 3.877], [10.239, 7.386, 1.952], [8.287, 2.171, 3.968], [10.502, 9.53, 8.026], [1.835, 9.485, 8.373], [1.939, 5.638, 10.945], [0.635, 0.305, 1.24], [0.152, 8.238, 6.759], [9.446, 8.111, 6.171], [1.249, 11.395, 3.394], [2.109, 7.276, 5.754], [9.992, 11.88, 12.083], [4.856, 9.697, 9.56], [11.899, 5.002, 2.292], [2.085, 4.656, 5.847], [10.419, 6.075, 7.647]], "Ni": [[7.869, 5.032, 8.483], [2.499, 3.155, 7.841], [3.06, 11.207, 1.257], [2.345, 1.896, 10.146], [3.713, 11.154, 7.779], [5.26, 3.575, 0.176], [5.355, 11.945, 1.011], [4.699, 6.068, 11.702], [6.131, 10.772, 3.195], [11.326, 10.178, 5.153], [5.808, 8.137, 2.571], [7.819, 3.058, 0.977]], "Zr": [[2.789, 8.275, 10.79], [10.929, 0.65, 4.065], [7.852, 7.221, 0.184], [10.424, 4.702, 11.432], [4.537, 8.523, 7.039], [11.164, 6.083, 4.95], [0.48, 6.887, 0.581], [9.13, 12.11, 9.321], [10.123, 9.312, 11.491], [5.886, 5.653, 1.883], [7.211, 4.519, 10.973], [8.916, 7.265, 9.511], [3.24, 11.485, 10.603], [12.077, 10.936, 9.823], [3.568, 9.34, 3.296], [8.597, 4.176, 5.978], [2.701, 6.435, 8.355], [5.007, 4.628, 7.05], [3.119, 1.649, 0.498], [7.523, 9.709, 7.728], [4.998, 9.331, 0.456], [8.601, 10.743, 4.766], [1.111, 9.842, 0.642], [4.568, 6.595, 4.554], [12.063, 2.669, 6.263], [1.43, 0.477, 7.95], [4.288, 1.485, 8.178], [3.078, 4.573, 1.27], [7.963, 0.278, 1.81], [8.031, 9.39, 2.017], [11.868, 1.664, 10.808], [5.461, 11.258, 5.814], [10.774, 10.441, 2.313], [5.757, 2.122, 5.523], [9.836, 2.984, 8.553], [5.82, 2.412, 2.348], [2.195, 10.288, 5.738], [6.06, 1.249, 11.195], [7.113, 6.738, 6.715], [5.788, 7.105, 9.682], [7.059, 2.505, 8.588], [7.267, 10.375, 11.069], [3.911, 3.939, 10.151], [0.536, 4.18, 9.003], [3.945, 0.383, 3.385], [10.511, 2.253, 1.438], [12.045, 7.381, 9.65], [8.879, 4.824, 2.519], [0.52, 8.353, 3.561], [1.336, 2.475, 3.048]]}}, "structure_relaxed_by_dft": {"cubic_cell_side_angstrom": 12.12, "positions_angstrom": {"B": [[0.354, 11.854, 5.761], [0.116, 10.549, 7.023], [9.717, 6.833, 11.791], [0.631, 5.708, 6.742], [9.79, 2.182, 5.862], [10.303, 8.604, 4.159], [3.699, 2.917, 6.096], [6.854, 0.464, 4.3], [0.567, 4.369, 4.069], [11.203, 0.956, 8.642]], "Mo": [[7.047, 4.47, 4.002], [3.003, 7.345, 1.407], [8.639, 2.102, 11.41], [6.523, 8.76, 4.987], [10.62, 3.548, 3.909], [8.091, 0.91, 6.503], [2.135, 5.904, 3.202], [4.048, 3.542, 3.947], [10.501, 0.046, 6.905], [1.05, 3.276, 0.001], [6.126, 11.739, 8.667], [2.378, 1.275, 5.537], [8.238, 7.238, 3.925], [9.843, 7.871, 1.995], [8.353, 2.226, 3.986], [10.48, 9.416, 7.935], [1.748, 9.356, 8.35], [1.651, 5.547, 11.264], [0.497, 0.253, 1.266], [0.19, 8.103, 6.672], [9.428, 7.928, 6.182], [1.226, 11.467, 3.47], [2.247, 7.317, 5.648], [9.66, 11.933, 12.054], [4.695, 9.568, 9.555], [0.123, 4.687, 1.848], [2.231, 4.579, 5.527], [10.813, 5.911, 7.713]], "Ni": [[7.946, 4.983, 8.507], [2.477, 3.278, 7.695], [2.96, 11.134, 1.483], [2.4, 1.831, 10.16], [3.62, 11.148, 7.795], [5.561, 3.552, 0.001], [5.322, 11.844, 1.167], [4.573, 6.071, 11.716], [6.111, 10.83, 3.428], [11.329, 10.128, 5.177], [5.747, 8.025, 2.626], [7.822, 3.272, 1.334]], "Zr": [[2.687, 8.06, 10.786], [10.881, 0.759, 4.172], [7.362, 7.621, 12.056], [10.679, 4.599, 11.158], [4.553, 8.446, 7.031], [11.349, 6.214, 4.591], [0.022, 7.086, 0.738], [8.985, 0.042, 9.309], [9.926, 9.282, 11.438], [5.97, 5.624, 1.78], [7.554, 4.834, 11.15], [8.895, 7.196, 9.407], [3.09, 11.41, 10.535], [11.926, 10.82, 9.704], [3.697, 9.259, 3.433], [8.91, 4.475, 5.976], [2.527, 6.367, 8.3], [4.929, 4.666, 7.222], [3.182, 1.369, 0.641], [7.53, 9.625, 7.806], [4.728, 9.381, 0.508], [8.611, 10.636, 4.859], [1.012, 9.876, 0.506], [4.774, 6.318, 4.532], [12.041, 3.166, 6.176], [1.288, 0.598, 7.923], [4.248, 1.542, 8.136], [3.308, 4.335, 1.264], [7.897, 0.296, 1.978], [7.695, 9.549, 1.909], [11.802, 1.448, 10.823], [5.56, 11.291, 6.002], [10.636, 10.516, 2.335], [5.954, 2.344, 5.582], [9.908, 2.905, 8.446], [5.788, 2.312, 2.313], [2.232, 10.318, 5.786], [5.901, 1.138, 11.187], [7.108, 6.642, 6.717], [5.647, 6.895, 9.594], [7.007, 2.671, 8.843], [7.111, 10.473, 11.072], [3.828, 3.928, 10.219], [0.622, 4.059, 9.087], [4.009, 0.363, 3.611], [10.493, 2.277, 1.412], [11.941, 7.35, 9.765], [9.253, 5.261, 1.868], [0.718, 8.548, 3.477], [1.342, 2.397, 3.047]]}}, "run_times": ["tight r²SCAN relaxation in our DFT code, 6 runs (100 atoms): 47 to 188 s each on 16 vCPUs (AMD EPYC, Intel Xeon).", "r²SCAN relaxations in our DFT code at a strain of each sign, 24 runs (100 atoms): 84 to 333 s each on 16 vCPUs (AMD EPYC, Intel Xeon)."]}